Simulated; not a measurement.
{"material": "amorphous Ti₀.₇Zn₀.₃O₁.₂₄N₀.₃₁ on GaN", "family": "amorphous insulators on GaN and silicon carbide", "design": {"channel": "GaN", "host": "Ti", "guest": "Zn", "share": 0.3, "nitrogen": 0.2}, "what": "one periodic stack of amorphous Ti₀.₇Zn₀.₃O₁.₂₄N₀.₃₁ and GaN(0001), with two interfaces", "formula": "Ga120Ti33Zn14H18N136O65", "method": "Quenched from the melt with the learned potential PET-MAD, and partly relaxed in r²SCAN with the channel's inner planes held. The barriers use this stack's line-up, HSE06 edges for the channel, and dielectric-dependent PBE0 edges for the vibrating glass. The channel is two mirrored halves, whose backs are capped with hydrogen and face each other across a gap.", "check_against_measurements": {"summary": "Barriers for holes were compared with 18 photoemission values from three groups, mostly of simple oxides on GaN. A change of insulator within one group's values was 0.63 eV off, against 1.03 eV for predicting no change, but among the metal oxides alone it was hardly better than predicting no change. Barriers for electrons failed the same check (1.6 eV off, no better than no change), and oxynitrides, the interface's own dipole and the other properties are unchecked.", "properties": {"barrier for holes": {"bar": "missed, with an error in a change of 0.63 eV, where 0.5 was allowed and predicting no change gives 1.03", "least_change_taken_as_resolved": "0.65 eV"}}, "failed": {"barrier for electrons": "an error in a change of 1.63 eV, against a bar of 0.50 and 1.60 for predicting no change"}}, "known_limit": "Against 12 measured cases on GaN and SiC, ten of this method's conduction edges were within about 0.8 eV, as often high as low. MgO's was about 3 eV too low, and that of an oxide of Al and Ti 1.5 eV too high. So a change in the barrier for electrons between insulators was no better than predicting none.", "caveats": ["By our own rule, a cell is partly crystallised if its cations' strongest Bragg peak is over half a perfect crystal's. Glassy ones have 0.15 to 0.4 of it, and some lie between.", "The hybrid's gaps of these glasses can miss those of real films by about 2 eV either way. Silica's is 9.9 eV against a measured 8.9 (Afanas'ev and Stesmans, 2000), and MgO's barriers on GaN are 2.3 eV for holes and 0.1 for electrons, against a measured 1.2 and 2.8 (Supardan and colleagues, 2019)."], "against_photoemission": "This very pair wasn't compared. In the check's TiO₂ on GaN, the insulator's conduction edge over the channel's valence edge is 0.53 eV above one group's measured value, and the barrier for holes is 0.34 eV above one group's measured value. Nitrogen moves the valence edge, and this design may miss by another amount.", "quench_ps": 14.4, "partly_crystallised": false, "strongest_bragg_peak_of_the_cations": 0.302, "barriers_ev": {"electrons": 0.742, "holes": -0.308}, "r2scan_gap_at_one_k_point_ev": 1.657, "largest_force_left_ev_angstrom": 0.093, "structure_from_learned_potential": {"lattice_angstrom": [[9.567, 5.524, 0.0], [-9.567, 5.524, 0.0], [0.0, 0.0, 46.358]], "sites_fractional": [["Ga", 0.998, 0.4994, 0.6037], ["Ga", 0.1685, 0.8332, 0.6025], ["Ga", 0.0031, 0.001, 0.6072], ["Ga", 0.1659, 0.3323, 0.604], ["Ga", 0.3328, 0.6676, 0.603], ["Ga", 0.3329, 0.1702, 0.6078], ["Ga", 0.4999, 0.501, 0.6056], ["Ga", 0.6688, 0.8351, 0.6045], ["Ga", 0.5006, 0.0021, 0.6062], ["Ga", 0.6649, 0.34, 0.6066], ["Ga", 0.8349, 0.6669, 0.6035], ["Ga", 0.837, 0.1664, 0.6054], ["N", 0.1659, 0.6646, 0.59], ["N", 0.336, 0.0055, 0.5925], ["N", 0.1676, 0.1659, 0.5917], ["N", 0.3329, 0.4996, 0.5912], ["N", 0.5015, 0.8369, 0.5914], ["N", 0.4972, 0.3339, 0.5923], ["N", 0.667, 0.6669, 0.5913], ["N", 0.8362, 0.9991, 0.5916], ["N", 0.6674, 0.1702, 0.5925], ["N", 0.8318, 0.4989, 0.5904], ["N", 0.0014, 0.8357, 0.591], ["N", 0.0006, 0.334, 0.5906], ["Ga", 0.1663, 0.6659, 0.5483], ["Ga", 0.3346, 0.002, 0.5496], ["Ga", 0.1669, 0.1659, 0.5496], ["Ga", 0.3333, 0.4995, 0.549], ["Ga", 0.5007, 0.8347, 0.5491], ["Ga", 0.4995, 0.333, 0.5498], ["Ga", 0.6665, 0.6665, 0.5491], ["Ga", 0.8344, 0.0002, 0.5494], ["Ga", 0.6671, 0.1675, 0.55], ["Ga", 0.8327, 0.4992, 0.5488], ["Ga", 0.9999, 0.8342, 0.549], ["Ga", 0.9999, 0.3331, 0.5489], ["N", 0.0, 0.5, 0.5354], ["N", 0.1667, 0.8333, 0.5354], ["N", 0.0, 0.0, 0.5354], ["N", 0.1667, 0.3333, 0.5354], ["N", 0.3333, 0.6667, 0.5354], ["N", 0.3333, 0.1667, 0.5354], ["N", 0.5, 0.5, 0.5354], ["N", 0.6667, 0.8333, 0.5354], ["N", 0.5, 0.0, 0.5354], ["N", 0.6667, 0.3333, 0.5354], ["N", 0.8333, 0.6667, 0.5354], ["N", 0.8333, 0.1667, 0.5354], ["Ga", 0.0, 0.5, 0.4932], ["Ga", 0.1667, 0.8333, 0.4932], ["Ga", 0.0, 0.0, 0.4932], ["Ga", 0.1667, 0.3333, 0.4932], ["Ga", 0.3333, 0.6667, 0.4932], ["Ga", 0.3333, 0.1667, 0.4932], ["Ga", 0.5, 0.5, 0.4932], ["Ga", 0.6667, 0.8333, 0.4932], ["Ga", 0.5, 0.0, 0.4932], ["Ga", 0.6667, 0.3333, 0.4932], ["Ga", 0.8333, 0.6667, 0.4932], ["Ga", 0.8333, 0.1667, 0.4932], ["N", 0.1667, 0.6667, 0.4794], ["N", 0.3333, 1.0, 0.4794], ["N", 0.1667, 0.1667, 0.4794], ["N", 0.3333, 0.5, 0.4794], ["N", 0.5, 0.8333, 0.4794], ["N", 0.5, 0.3333, 0.4794], ["N", 0.6667, 0.6667, 0.4794], ["N", 0.8333, 1.0, 0.4794], ["N", 0.6667, 0.1667, 0.4794], ["N", 0.8333, 0.5, 0.4794], ["N", 0.0, 0.8333, 0.4794], ["N", 1.0, 0.3333, 0.4794], ["Ga", 0.1667, 0.6667, 0.4372], ["Ga", 0.3333, 1.0, 0.4372], ["Ga", 0.1667, 0.1667, 0.4372], ["Ga", 0.3333, 0.5, 0.4372], ["Ga", 0.5, 0.8333, 0.4372], ["Ga", 0.5, 0.3333, 0.4372], ["Ga", 0.6667, 0.6667, 0.4372], ["Ga", 0.8333, 1.0, 0.4372], ["Ga", 0.6667, 0.1667, 0.4372], ["Ga", 0.8333, 0.5, 0.4372], ["Ga", 0.0, 0.8333, 0.4372], ["Ga", 1.0, 0.3333, 0.4372], ["N", 0.0, 0.5, 0.4234], ["N", 0.1667, 0.8333, 0.4234], ["N", 0.0, 0.0, 0.4234], ["N", 0.1667, 0.3333, 0.4234], ["N", 0.3333, 0.6667, 0.4234], ["N", 0.3333, 0.1667, 0.4234], ["N", 0.5, 0.5, 0.4234], ["N", 0.6667, 0.8333, 0.4234], ["N", 0.5, 0.0, 0.4234], ["N", 0.6667, 0.3333, 0.4234], ["N", 0.8333, 0.6667, 0.4234], ["N", 0.8333, 0.1667, 0.4234], ["Ga", 0.0, 0.5, 0.3811], ["Ga", 0.1667, 0.8333, 0.3811], ["Ga", 0.0, 0.0, 0.3811], ["Ga", 0.1667, 0.3333, 0.3811], ["Ga", 0.3333, 0.6667, 0.3811], ["Ga", 0.3333, 0.1667, 0.3811], ["Ga", 0.5, 0.5, 0.3811], ["Ga", 0.6667, 0.8333, 0.3811], ["Ga", 0.5, 0.0, 0.3811], ["Ga", 0.6667, 0.3333, 0.3811], ["Ga", 0.8333, 0.6667, 0.3811], ["Ga", 0.8333, 0.1667, 0.3811], ["N", 0.1667, 0.6667, 0.3673], ["N", 0.3333, 1.0, 0.3673], ["N", 0.1667, 0.1667, 0.3673], ["N", 0.3333, 0.5, 0.3673], ["N", 0.5, 0.8333, 0.3673], ["N", 0.5, 0.3333, 0.3673], ["N", 0.6667, 0.6667, 0.3673], ["N", 0.8333, 1.0, 0.3673], ["N", 0.6667, 0.1667, 0.3673], ["N", 0.8333, 0.5, 0.3673], ["N", 0.0, 0.8333, 0.3673], ["N", 1.0, 0.3333, 0.3673], ["H", 0.3333, 1.0, 0.3453], ["H", 0.1667, 0.1667, 0.3453], ["H", 0.3333, 0.5, 0.3453], ["H", 0.5, 0.8333, 0.3453], ["H", 0.6667, 0.6667, 0.3453], ["H", 0.6667, 0.1667, 0.3453], ["H", 0.8333, 0.5, 0.3453], ["H", 0.0, 0.8333, 0.3453], ["H", 1.0, 0.3333, 0.3453], ["Ga", 0.0003, 0.5009, 1.0], ["Ga", 0.1662, 0.8379, 0.0017], ["Ga", 0.9999, 0.0022, 0.0022], ["Ga", 0.1671, 0.3372, 0.0005], ["Ga", 0.335, 0.6727, 0.997], ["Ga", 0.3385, 0.1729, 0.0003], ["Ga", 0.4981, 0.5014, 0.0005], ["Ga", 0.6676, 0.8388, 0.002], ["Ga", 0.4987, 0.0025, 0.0003], ["Ga", 0.6692, 0.3382, 0.9997], ["Ga", 0.8339, 0.6693, 0.0024], ["Ga", 0.8356, 0.1682, 0.0017], ["N", 0.1676, 0.6694, 0.0126], ["N", 0.3339, 0.0039, 0.0141], ["N", 0.1694, 0.1705, 0.0132], ["N", 0.3336, 0.5063, 0.0132], ["N", 0.4978, 0.8356, 0.014], ["N", 0.5036, 0.3382, 0.0145], ["N", 0.6652, 0.6689, 0.0135], ["N", 0.8344, 0.0027, 0.0157], ["N", 0.6669, 0.1693, 0.0127], ["N", 0.8353, 0.5021, 0.014], ["N", 0.0004, 0.8363, 0.0154], ["N", 0.0004, 0.3363, 0.0146], ["Ga", 0.1674, 0.6666, 0.0555], ["Ga", 0.3337, 0.0007, 0.0562], ["Ga", 0.1675, 0.1675, 0.056], ["Ga", 0.3335, 0.5016, 0.0556], ["Ga", 0.4987, 0.833, 0.056], ["Ga", 0.5007, 0.3341, 0.0562], ["Ga", 0.6661, 0.6666, 0.0562], ["Ga", 0.8335, 0.0003, 0.0571], ["Ga", 0.6665, 0.167, 0.0558], ["Ga", 0.8338, 0.4997, 0.0562], ["Ga", 0.0004, 0.8337, 0.057], ["Ga", 0.0004, 0.334, 0.0564], ["N", 0.0, 0.5, 0.0698], ["N", 0.1667, 0.8333, 0.0698], ["N", 0.0, 0.0, 0.0698], ["N", 0.1667, 0.3333, 0.0698], ["N", 0.3333, 0.6667, 0.0698], ["N", 0.3333, 0.1667, 0.0698], ["N", 0.5, 0.5, 0.0698], ["N", 0.6667, 0.8333, 0.0698], ["N", 0.5, 0.0, 0.0698], ["N", 0.6667, 0.3333, 0.0698], ["N", 0.8333, 0.6667, 0.0698], ["N", 0.8333, 0.1667, 0.0698], ["Ga", 0.0, 0.5, 0.112], ["Ga", 0.1667, 0.8333, 0.112], ["Ga", 0.0, 0.0, 0.112], ["Ga", 0.1667, 0.3333, 0.112], ["Ga", 0.3333, 0.6667, 0.112], ["Ga", 0.3333, 0.1667, 0.112], ["Ga", 0.5, 0.5, 0.112], ["Ga", 0.6667, 0.8333, 0.112], ["Ga", 0.5, 0.0, 0.112], ["Ga", 0.6667, 0.3333, 0.112], ["Ga", 0.8333, 0.6667, 0.112], ["Ga", 0.8333, 0.1667, 0.112], ["N", 0.1667, 0.6667, 0.1259], ["N", 0.3333, 1.0, 0.1259], ["N", 0.1667, 0.1667, 0.1259], ["N", 0.3333, 0.5, 0.1259], ["N", 0.5, 0.8333, 0.1259], ["N", 0.5, 0.3333, 0.1259], ["N", 0.6667, 0.6667, 0.1259], ["N", 0.8333, 1.0, 0.1259], ["N", 0.6667, 0.1667, 0.1259], ["N", 0.8333, 0.5, 0.1259], ["N", 0.0, 0.8333, 0.1259], ["N", 1.0, 0.3333, 0.1259], ["Ga", 0.1667, 0.6667, 0.1681], ["Ga", 0.3333, 1.0, 0.1681], ["Ga", 0.1667, 0.1667, 0.1681], ["Ga", 0.3333, 0.5, 0.1681], ["Ga", 0.5, 0.8333, 0.1681], ["Ga", 0.5, 0.3333, 0.1681], ["Ga", 0.6667, 0.6667, 0.1681], ["Ga", 0.8333, 1.0, 0.1681], ["Ga", 0.6667, 0.1667, 0.1681], ["Ga", 0.8333, 0.5, 0.1681], ["Ga", 0.0, 0.8333, 0.1681], ["Ga", 1.0, 0.3333, 0.1681], ["N", 0.0, 0.5, 0.1819], ["N", 0.1667, 0.8333, 0.1819], ["N", 0.0, 0.0, 0.1819], ["N", 0.1667, 0.3333, 0.1819], ["N", 0.3333, 0.6667, 0.1819], ["N", 0.3333, 0.1667, 0.1819], ["N", 0.5, 0.5, 0.1819], ["N", 0.6667, 0.8333, 0.1819], ["N", 0.5, 0.0, 0.1819], ["N", 0.6667, 0.3333, 0.1819], ["N", 0.8333, 0.6667, 0.1819], ["N", 0.8333, 0.1667, 0.1819], ["Ga", 0.0, 0.5, 0.2241], ["Ga", 0.1667, 0.8333, 0.2241], ["Ga", 0.0, 0.0, 0.2241], ["Ga", 0.1667, 0.3333, 0.2241], ["Ga", 0.3333, 0.6667, 0.2241], ["Ga", 0.3333, 0.1667, 0.2241], ["Ga", 0.5, 0.5, 0.2241], ["Ga", 0.6667, 0.8333, 0.2241], ["Ga", 0.5, 0.0, 0.2241], ["Ga", 0.6667, 0.3333, 0.2241], ["Ga", 0.8333, 0.6667, 0.2241], ["Ga", 0.8333, 0.1667, 0.2241], ["N", 0.1667, 0.6667, 0.2379], ["N", 0.3333, 1.0, 0.2379], ["N", 0.1667, 0.1667, 0.2379], ["N", 0.3333, 0.5, 0.2379], ["N", 0.5, 0.8333, 0.2379], ["N", 0.5, 0.3333, 0.2379], ["N", 0.6667, 0.6667, 0.2379], ["N", 0.8333, 1.0, 0.2379], ["N", 0.6667, 0.1667, 0.2379], ["N", 0.8333, 0.5, 0.2379], ["N", 0.0, 0.8333, 0.2379], ["N", 1.0, 0.3333, 0.2379], ["H", 0.3333, 1.0, 0.2599], ["H", 0.1667, 0.1667, 0.2599], ["H", 0.3333, 0.5, 0.2599], ["H", 0.5, 0.8333, 0.2599], ["H", 0.6667, 0.6667, 0.2599], ["H", 0.6667, 0.1667, 0.2599], ["H", 0.8333, 0.5, 0.2599], ["H", 0.0, 0.8333, 0.2599], ["H", 1.0, 0.3333, 0.2599], ["Ti", 0.6433, 0.8284, 0.7185], ["O", 0.0174, 0.3299, 0.8598], ["Ti", 0.6216, 0.9616, 0.8769], ["N", 0.9627, 0.8624, 0.855], ["O", 0.03, 0.6804, 0.6857], ["O", 0.7586, 0.5579, 0.6955], ["Ti", 0.2454, 0.2567, 0.7922], ["Ti", 0.3147, 0.1513, 0.8815], ["O", 0.5359, 0.6963, 0.8069], ["O", 0.685, 0.9436, 0.9148], ["O", 0.1905, 0.409, 0.742], ["N", 0.6415, 0.9969, 0.7019], ["O", 0.2027, 0.6454, 0.7409], ["O", 0.4787, 0.9892, 0.9595], ["O", 0.8975, 0.8854, 0.9151], ["Ti", 0.8373, 0.8797, 0.8773], ["N", 0.8152, 0.1821, 0.8003], ["O", 0.6705, 0.5153, 0.9159], ["Zn", 0.0693, 0.6936, 0.7261], ["O", 0.6737, 0.1401, 0.8772], ["O", 0.3134, 0.5486, 0.8502], ["Ti", 0.477, 0.9815, 0.6858], ["N", 0.7428, 0.6251, 0.7975], ["O", 0.3424, 0.676, 0.6434], ["O", 0.8116, 0.025, 0.8653], ["O", 0.8742, 0.3525, 0.9107], ["N", 0.1646, 0.3721, 0.7974], ["Ti", 0.4986, 0.6714, 0.6596], ["Zn", 0.3342, 0.5155, 0.94], ["Ti", 0.6089, 0.451, 0.8163], ["O", 0.0381, 0.779, 0.8022], ["Ti", 0.4188, 0.155, 0.7408], ["O", 0.6577, 0.7335, 0.8766], ["N", 0.6666, 0.3584, 0.6484], ["Zn", 0.1595, 0.6687, 0.9402], ["Ti", 0.831, 0.0666, 0.7727], ["O", 0.4466, 0.8837, 0.9032], ["N", 0.0153, 0.9999, 0.649], ["Ti", 0.1864, 0.6882, 0.6668], ["O", 0.4525, 0.2673, 0.9065], ["O", 0.1563, 0.8509, 0.9613], ["O", 0.2778, 0.3514, 0.6954], ["O", 0.8121, 0.2049, 0.7468], ["Ti", 0.8969, 0.6256, 0.7764], ["Zn", 0.3205, 0.0159, 0.9397], ["O", 0.5133, 0.0246, 0.6469], ["N", 0.9931, 0.0914, 0.753], ["O", 0.376, 0.0782, 0.8544], ["O", 0.6594, 0.8258, 0.6452], ["O", 0.8417, 0.337, 0.69], ["O", 0.5189, 0.361, 0.7185], ["O", 0.4947, 0.5188, 0.6454], ["O", 0.0056, 0.6869, 0.9175], ["O", 0.9948, 0.4939, 0.6443], ["Ti", 0.8162, 0.1798, 0.7086], ["O", 0.1441, 0.0765, 0.7041], ["O", 0.4818, 0.8707, 0.8484], ["O", 0.9474, 0.167, 0.9134], ["O", 0.4596, 0.1239, 0.7006], ["Zn", 0.6967, 0.2017, 0.6536], ["N", 0.2365, 0.9775, 0.9015], ["O", 0.2874, 0.2174, 0.7545], ["Ti", 0.9941, 0.9105, 0.8158], ["O", 0.7005, 0.3571, 0.8113], ["Zn", 0.4991, 0.3039, 0.6751], ["Ti", 0.5764, 0.5469, 0.8873], ["Zn", 0.3025, 0.8163, 0.7653], ["O", 0.4018, 0.4995, 0.9009], ["O", 0.8567, 0.658, 0.6428], ["Ti", 0.681, 0.7428, 0.7828], ["O", 0.5879, 0.4665, 0.8548], ["Zn", 0.9681, 0.9192, 0.7314], ["O", 0.9731, 0.977, 0.9625], ["O", 0.6724, 0.3607, 0.9596], ["N", 0.1874, 0.7523, 0.861], ["N", 0.9954, 0.2104, 0.6964], ["O", 0.1383, 0.0883, 0.8118], ["N", 0.9453, 0.7428, 0.7457], ["N", 0.2755, 0.6901, 0.7972], ["O", 0.6703, 0.8772, 0.9629], ["O", 0.8677, 0.1686, 0.9622], ["O", 0.8091, 0.8762, 0.7028], ["Ti", 0.672, 0.5173, 0.7295], ["O", 0.3771, 0.1871, 0.9611], ["Ti", 0.1512, 0.5121, 0.7742], ["Zn", 0.1507, 0.7221, 0.8218], ["O", 0.3154, 0.8155, 0.6911], ["Ti", 0.5204, 0.3548, 0.9414], ["Ti", 0.1624, 0.1658, 0.6684], ["O", 0.6727, 0.8994, 0.7577], ["Ti", 0.3981, 0.7005, 0.827], ["N", 0.4787, 0.6688, 0.6997], ["Ti", 0.0113, 0.3383, 0.9383], ["Ti", 0.9838, 0.8152, 0.9417], ["Ti", 0.1329, 0.2139, 0.7288], ["Ti", 0.8334, 0.5099, 0.6661], ["O", 0.2212, 0.2525, 0.8732], ["O", 0.3237, 0.1919, 0.6489], ["O", 0.5643, 0.1918, 0.7642], ["O", 0.7595, 0.4552, 0.7549], ["Ti", 0.8695, 0.228, 0.884], ["O", 0.1598, 0.5144, 0.685], ["O", 0.9997, 0.49, 0.9591], ["Zn", 0.0639, 0.8031, 0.8806], ["N", 0.3447, 0.6915, 0.9546], ["Zn", 0.9918, 0.2893, 0.8186], ["Zn", 0.8324, 0.4919, 0.9294], ["Zn", 0.0148, 0.8295, 0.6605], ["Ti", 0.2874, 0.5084, 0.7089], ["Ti", 0.746, 0.2876, 0.7791], ["O", 0.4737, 0.4745, 0.9605], ["O", 0.8537, 0.6825, 0.9627], ["Ti", 0.5077, 0.8635, 0.9398], ["O", 0.8395, 0.9131, 0.7985], ["N", 0.8464, 0.1657, 0.6464], ["Ti", 0.8419, 0.008, 0.9403], ["O", 0.4271, 0.3562, 0.804], ["O", 0.16, 0.3541, 0.961], ["O", 0.1737, 0.8132, 0.6416], ["O", 0.3181, 0.9743, 0.7491], ["O", 0.1502, 0.4499, 0.9113], ["Ti", 0.3362, 0.9104, 0.8728], ["Zn", 0.8358, 0.9881, 0.6636], ["Ti", 0.0053, 0.3292, 0.6651], ["O", 0.1407, 0.3073, 0.6441], ["O", 0.98, 0.4964, 0.7824], ["O", 0.6357, 0.6585, 0.745], ["Ti", 0.2195, 0.4131, 0.877]]}, "structure_after_r2scan": {"lattice_angstrom": [[9.567, 5.524, 0.0], [-9.567, 5.524, 0.0], [0.0, 0.0, 46.358]], "sites_fractional": [["Ga", 0.9968, 0.4963, 0.6041], ["Ga", 0.1675, 0.83, 0.6032], ["Ga", 0.0017, 0.9978, 0.6072], ["Ga", 0.1646, 0.3292, 0.6043], ["Ga", 0.3315, 0.6648, 0.6032], ["Ga", 0.3318, 0.1673, 0.6075], ["Ga", 0.4988, 0.4985, 0.6055], ["Ga", 0.6676, 0.8326, 0.6046], ["Ga", 0.4999, 0.9998, 0.6064], ["Ga", 0.6635, 0.3369, 0.6068], ["Ga", 0.8338, 0.6641, 0.6039], ["Ga", 0.8357, 0.1639, 0.6053], ["N", 0.1646, 0.6618, 0.5902], ["N", 0.3347, 0.0022, 0.5925], ["N", 0.1666, 0.1635, 0.5916], ["N", 0.3315, 0.497, 0.5912], ["N", 0.5002, 0.8344, 0.5914], ["N", 0.4963, 0.3316, 0.5921], ["N", 0.6664, 0.6647, 0.5913], ["N", 0.835, 0.9966, 0.5914], ["N", 0.6661, 0.1676, 0.5924], ["N", 0.8311, 0.4966, 0.5906], ["N", 0.0007, 0.8325, 0.5912], ["N", 0.0002, 0.3319, 0.5906], ["Ga", 0.1661, 0.6656, 0.5486], ["Ga", 0.3344, 0.0015, 0.5499], ["Ga", 0.1667, 0.1658, 0.5497], ["Ga", 0.333, 0.4991, 0.5492], ["Ga", 0.5005, 0.8345, 0.5493], ["Ga", 0.4995, 0.3328, 0.5498], ["Ga", 0.6666, 0.6664, 0.5493], ["Ga", 0.8342, 0.9998, 0.5495], ["Ga", 0.6668, 0.1673, 0.5501], ["Ga", 0.8327, 0.499, 0.549], ["Ga", 0.9998, 0.8339, 0.5493], ["Ga", 0.0, 0.3332, 0.549], ["N", 0.0, 0.5, 0.5354], ["N", 0.1667, 0.8333, 0.5354], ["N", 0.0, 0.0, 0.5354], ["N", 0.1667, 0.3333, 0.5354], ["N", 0.3333, 0.6667, 0.5354], ["N", 0.3333, 0.1667, 0.5354], ["N", 0.5, 0.5, 0.5354], ["N", 0.6667, 0.8333, 0.5354], ["N", 0.5, 0.0, 0.5354], ["N", 0.6667, 0.3333, 0.5354], ["N", 0.8333, 0.6667, 0.5354], ["N", 0.8333, 0.1667, 0.5354], ["Ga", 0.0, 0.5, 0.4932], ["Ga", 0.1667, 0.8333, 0.4932], ["Ga", 0.0, 0.0, 0.4932], ["Ga", 0.1667, 0.3333, 0.4932], ["Ga", 0.3333, 0.6667, 0.4932], ["Ga", 0.3333, 0.1667, 0.4932], ["Ga", 0.5, 0.5, 0.4932], ["Ga", 0.6667, 0.8333, 0.4932], ["Ga", 0.5, 0.0, 0.4932], ["Ga", 0.6667, 0.3333, 0.4932], ["Ga", 0.8333, 0.6667, 0.4932], ["Ga", 0.8333, 0.1667, 0.4932], ["N", 0.1667, 0.6667, 0.4794], ["N", 0.3333, 1.0, 0.4794], ["N", 0.1667, 0.1667, 0.4794], ["N", 0.3333, 0.5, 0.4794], ["N", 0.5, 0.8333, 0.4794], ["N", 0.5, 0.3333, 0.4794], ["N", 0.6667, 0.6667, 0.4794], ["N", 0.8333, 1.0, 0.4794], ["N", 0.6667, 0.1667, 0.4794], ["N", 0.8333, 0.5, 0.4794], ["N", 0.0, 0.8333, 0.4794], ["N", 1.0, 0.3333, 0.4794], ["Ga", 0.1667, 0.6667, 0.4372], ["Ga", 0.3333, 1.0, 0.4372], ["Ga", 0.1667, 0.1667, 0.4372], ["Ga", 0.3333, 0.5, 0.4372], ["Ga", 0.5, 0.8333, 0.4372], ["Ga", 0.5, 0.3333, 0.4372], ["Ga", 0.6667, 0.6667, 0.4372], ["Ga", 0.8333, 1.0, 0.4372], ["Ga", 0.6667, 0.1667, 0.4372], ["Ga", 0.8333, 0.5, 0.4372], ["Ga", 0.0, 0.8333, 0.4372], ["Ga", 1.0, 0.3333, 0.4372], ["N", 0.0, 0.5, 0.4234], ["N", 0.1667, 0.8333, 0.4234], ["N", 0.0, 0.0, 0.4234], ["N", 0.1667, 0.3333, 0.4234], ["N", 0.3333, 0.6667, 0.4234], ["N", 0.3333, 0.1667, 0.4234], ["N", 0.5, 0.5, 0.4234], ["N", 0.6667, 0.8333, 0.4234], ["N", 0.5, 0.0, 0.4234], ["N", 0.6667, 0.3333, 0.4234], ["N", 0.8333, 0.6667, 0.4234], ["N", 0.8333, 0.1667, 0.4234], ["Ga", 0.0, 0.5, 0.3811], ["Ga", 0.1667, 0.8333, 0.3811], ["Ga", 0.0, 0.0, 0.3811], ["Ga", 0.1667, 0.3333, 0.3811], ["Ga", 0.3333, 0.6667, 0.3811], ["Ga", 0.3333, 0.1667, 0.3811], ["Ga", 0.5, 0.5, 0.3811], ["Ga", 0.6667, 0.8333, 0.3811], ["Ga", 0.5, 0.0, 0.3811], ["Ga", 0.6667, 0.3333, 0.3811], ["Ga", 0.8333, 0.6667, 0.3811], ["Ga", 0.8333, 0.1667, 0.3811], ["N", 0.1667, 0.6667, 0.3673], ["N", 0.3333, 1.0, 0.3673], ["N", 0.1667, 0.1667, 0.3673], ["N", 0.3333, 0.5, 0.3673], ["N", 0.5, 0.8333, 0.3673], ["N", 0.5, 0.3333, 0.3673], ["N", 0.6667, 0.6667, 0.3673], ["N", 0.8333, 1.0, 0.3673], ["N", 0.6667, 0.1667, 0.3673], ["N", 0.8333, 0.5, 0.3673], ["N", 0.0, 0.8333, 0.3673], ["N", 1.0, 0.3333, 0.3673], ["H", 0.3333, 1.0, 0.3453], ["H", 0.1667, 0.1667, 0.3453], ["H", 0.3333, 0.5, 0.3453], ["H", 0.5, 0.8333, 0.3453], ["H", 0.6667, 0.6667, 0.3453], ["H", 0.6667, 0.1667, 0.3453], ["H", 0.8333, 0.5, 0.3453], ["H", 0.0, 0.8333, 0.3453], ["H", 1.0, 0.3333, 0.3453], ["Ga", 0.0, 0.4996, 0.9995], ["Ga", 0.166, 0.8369, 0.0014], ["Ga", 0.9999, 0.0009, 0.0018], ["Ga", 0.167, 0.3362, 0.0002], ["Ga", 0.3353, 0.6713, 0.9966], ["Ga", 0.3386, 0.1719, 0.9999], ["Ga", 0.4982, 0.4999, 0.0], ["Ga", 0.6675, 0.8377, 0.0017], ["Ga", 0.4989, 0.0016, 0.9997], ["Ga", 0.6691, 0.337, 0.9994], ["Ga", 0.834, 0.6682, 0.002], ["Ga", 0.8363, 0.1672, 0.0013], ["N", 0.1676, 0.6683, 0.0125], ["N", 0.3343, 0.0029, 0.0139], ["N", 0.1695, 0.1695, 0.0131], ["N", 0.334, 0.5051, 0.0132], ["N", 0.4981, 0.8351, 0.0138], ["N", 0.5038, 0.3372, 0.0144], ["N", 0.6653, 0.668, 0.0134], ["N", 0.8346, 0.0016, 0.0155], ["N", 0.6674, 0.1682, 0.0126], ["N", 0.8353, 0.501, 0.0139], ["N", 0.0003, 0.8351, 0.0154], ["N", 0.0005, 0.3355, 0.0145], ["Ga", 0.1673, 0.6665, 0.0552], ["Ga", 0.3338, 0.0007, 0.056], ["Ga", 0.1675, 0.1675, 0.0557], ["Ga", 0.3335, 0.5015, 0.0554], ["Ga", 0.4987, 0.833, 0.0557], ["Ga", 0.5007, 0.334, 0.056], ["Ga", 0.666, 0.6665, 0.0559], ["Ga", 0.8335, 0.0003, 0.0568], ["Ga", 0.6665, 0.1668, 0.0555], ["Ga", 0.8338, 0.4996, 0.056], ["Ga", 0.0003, 0.8337, 0.0568], ["Ga", 0.0003, 0.3339, 0.0562], ["N", 0.0, 0.5, 0.0698], ["N", 0.1667, 0.8333, 0.0698], ["N", 0.0, 0.0, 0.0698], ["N", 0.1667, 0.3333, 0.0698], ["N", 0.3333, 0.6667, 0.0698], ["N", 0.3333, 0.1667, 0.0698], ["N", 0.5, 0.5, 0.0698], ["N", 0.6667, 0.8333, 0.0698], ["N", 0.5, 0.0, 0.0698], ["N", 0.6667, 0.3333, 0.0698], ["N", 0.8333, 0.6667, 0.0698], ["N", 0.8333, 0.1667, 0.0698], ["Ga", 0.0, 0.5, 0.112], ["Ga", 0.1667, 0.8333, 0.112], ["Ga", 0.0, 0.0, 0.112], ["Ga", 0.1667, 0.3333, 0.112], ["Ga", 0.3333, 0.6667, 0.112], ["Ga", 0.3333, 0.1667, 0.112], ["Ga", 0.5, 0.5, 0.112], ["Ga", 0.6667, 0.8333, 0.112], ["Ga", 0.5, 0.0, 0.112], ["Ga", 0.6667, 0.3333, 0.112], ["Ga", 0.8333, 0.6667, 0.112], ["Ga", 0.8333, 0.1667, 0.112], ["N", 0.1667, 0.6667, 0.1259], ["N", 0.3333, 1.0, 0.1259], ["N", 0.1667, 0.1667, 0.1259], ["N", 0.3333, 0.5, 0.1259], ["N", 0.5, 0.8333, 0.1259], ["N", 0.5, 0.3333, 0.1259], ["N", 0.6667, 0.6667, 0.1259], ["N", 0.8333, 1.0, 0.1259], ["N", 0.6667, 0.1667, 0.1259], ["N", 0.8333, 0.5, 0.1259], ["N", 0.0, 0.8333, 0.1259], ["N", 1.0, 0.3333, 0.1259], ["Ga", 0.1667, 0.6667, 0.1681], ["Ga", 0.3333, 1.0, 0.1681], ["Ga", 0.1667, 0.1667, 0.1681], ["Ga", 0.3333, 0.5, 0.1681], ["Ga", 0.5, 0.8333, 0.1681], ["Ga", 0.5, 0.3333, 0.1681], ["Ga", 0.6667, 0.6667, 0.1681], ["Ga", 0.8333, 1.0, 0.1681], ["Ga", 0.6667, 0.1667, 0.1681], ["Ga", 0.8333, 0.5, 0.1681], ["Ga", 0.0, 0.8333, 0.1681], ["Ga", 1.0, 0.3333, 0.1681], ["N", 0.0, 0.5, 0.1819], ["N", 0.1667, 0.8333, 0.1819], ["N", 0.0, 0.0, 0.1819], ["N", 0.1667, 0.3333, 0.1819], ["N", 0.3333, 0.6667, 0.1819], ["N", 0.3333, 0.1667, 0.1819], ["N", 0.5, 0.5, 0.1819], ["N", 0.6667, 0.8333, 0.1819], ["N", 0.5, 0.0, 0.1819], ["N", 0.6667, 0.3333, 0.1819], ["N", 0.8333, 0.6667, 0.1819], ["N", 0.8333, 0.1667, 0.1819], ["Ga", 0.0, 0.5, 0.2241], ["Ga", 0.1667, 0.8333, 0.2241], ["Ga", 0.0, 0.0, 0.2241], ["Ga", 0.1667, 0.3333, 0.2241], ["Ga", 0.3333, 0.6667, 0.2241], ["Ga", 0.3333, 0.1667, 0.2241], ["Ga", 0.5, 0.5, 0.2241], ["Ga", 0.6667, 0.8333, 0.2241], ["Ga", 0.5, 0.0, 0.2241], ["Ga", 0.6667, 0.3333, 0.2241], ["Ga", 0.8333, 0.6667, 0.2241], ["Ga", 0.8333, 0.1667, 0.2241], ["N", 0.1667, 0.6667, 0.2379], ["N", 0.3333, 1.0, 0.2379], ["N", 0.1667, 0.1667, 0.2379], ["N", 0.3333, 0.5, 0.2379], ["N", 0.5, 0.8333, 0.2379], ["N", 0.5, 0.3333, 0.2379], ["N", 0.6667, 0.6667, 0.2379], ["N", 0.8333, 1.0, 0.2379], ["N", 0.6667, 0.1667, 0.2379], ["N", 0.8333, 0.5, 0.2379], ["N", 0.0, 0.8333, 0.2379], ["N", 1.0, 0.3333, 0.2379], ["H", 0.3333, 1.0, 0.2599], ["H", 0.1667, 0.1667, 0.2599], ["H", 0.3333, 0.5, 0.2599], ["H", 0.5, 0.8333, 0.2599], ["H", 0.6667, 0.6667, 0.2599], ["H", 0.6667, 0.1667, 0.2599], ["H", 0.8333, 0.5, 0.2599], ["H", 0.0, 0.8333, 0.2599], ["H", 1.0, 0.3333, 0.2599], ["Ti", 0.6405, 0.8157, 0.7186], ["O", 0.0161, 0.3201, 0.86], ["Ti", 0.6212, 0.9557, 0.876], ["N", 0.9575, 0.8506, 0.8548], ["O", 0.0271, 0.6719, 0.6863], ["O", 0.7555, 0.5457, 0.6963], ["Ti", 0.2439, 0.2427, 0.7919], ["Ti", 0.3171, 0.144, 0.8815], ["O", 0.5327, 0.6819, 0.8068], ["O", 0.6871, 0.9428, 0.9146], ["O", 0.1906, 0.3966, 0.7415], ["N", 0.6381, 0.9862, 0.7015], ["O", 0.1974, 0.6303, 0.741], ["O", 0.4804, 0.9875, 0.9591], ["O", 0.8952, 0.8796, 0.9154], ["Ti", 0.8356, 0.8714, 0.8774], ["N", 0.8105, 0.1673, 0.8007], ["O", 0.6713, 0.5103, 0.9157], ["Zn", 0.0653, 0.6811, 0.7267], ["O", 0.6744, 0.1346, 0.8761], ["O", 0.3114, 0.5367, 0.8502], ["Ti", 0.472, 0.9711, 0.6858], ["N", 0.7363, 0.6085, 0.7965], ["O", 0.3388, 0.6693, 0.6433], ["O", 0.8112, 0.017, 0.865], ["O", 0.8739, 0.345, 0.9111], ["N", 0.1616, 0.3571, 0.7966], ["Ti", 0.4965, 0.6664, 0.6594], ["Zn", 0.3343, 0.512, 0.9397], ["Ti", 0.6059, 0.4381, 0.8164], ["O", 0.0327, 0.7622, 0.8028], ["Ti", 0.414, 0.141, 0.7405], ["O", 0.654, 0.7274, 0.8765], ["N", 0.6631, 0.3527, 0.6483], ["Zn", 0.1602, 0.6668, 0.9405], ["Ti", 0.8264, 0.0522, 0.7731], ["O", 0.4485, 0.8771, 0.9029], ["N", 0.0121, 0.9928, 0.6487], ["Ti", 0.1818, 0.6782, 0.6673], ["O", 0.4561, 0.2593, 0.9066], ["O", 0.156, 0.8478, 0.9613], ["O", 0.2755, 0.3413, 0.6943], ["O", 0.8045, 0.1902, 0.7475], ["Ti", 0.8944, 0.6108, 0.7765], ["Zn", 0.3211, 0.0141, 0.9396], ["O", 0.511, 0.0174, 0.647], ["N", 0.9894, 0.0802, 0.753], ["O", 0.3733, 0.0689, 0.8541], ["O", 0.6569, 0.8213, 0.6449], ["O", 0.8347, 0.3246, 0.69], ["O", 0.5161, 0.3498, 0.7189], ["O", 0.4923, 0.5137, 0.645], ["O", 0.0053, 0.6818, 0.9177], ["O", 0.9904, 0.4863, 0.6445], ["Ti", 0.81, 0.169, 0.7093], ["O", 0.1406, 0.0675, 0.7035], ["O", 0.4808, 0.8621, 0.848], ["O", 0.9502, 0.1617, 0.9135], ["O", 0.4557, 0.1141, 0.7004], ["Zn", 0.6934, 0.1962, 0.6549], ["N", 0.2375, 0.9708, 0.9015], ["O", 0.2829, 0.2032, 0.7541], ["Ti", 0.991, 0.8966, 0.8153], ["O", 0.6988, 0.3463, 0.8116], ["Zn", 0.4948, 0.297, 0.6752], ["Ti", 0.5757, 0.5409, 0.8871], ["Zn", 0.3013, 0.8017, 0.7649], ["O", 0.4002, 0.4875, 0.9011], ["O", 0.8534, 0.6521, 0.6431], ["Ti", 0.6775, 0.7293, 0.7824], ["O", 0.5847, 0.458, 0.855], ["Zn", 0.9624, 0.9061, 0.7316], ["O", 0.9746, 0.9735, 0.9625], ["O", 0.6719, 0.3561, 0.9595], ["N", 0.1865, 0.7448, 0.8608], ["N", 0.9881, 0.1989, 0.6967], ["O", 0.1364, 0.0732, 0.811], ["N", 0.9408, 0.7301, 0.7465], ["N", 0.2758, 0.6787, 0.7974], ["O", 0.6701, 0.8722, 0.9626], ["O", 0.8677, 0.1645, 0.9621], ["O", 0.8059, 0.8646, 0.7027], ["Ti", 0.6691, 0.5041, 0.7305], ["O", 0.3761, 0.1851, 0.9609], ["Ti", 0.1491, 0.4976, 0.7743], ["Zn", 0.1492, 0.7077, 0.8218], ["O", 0.3126, 0.804, 0.6914], ["Ti", 0.5218, 0.352, 0.9408], ["Ti", 0.1606, 0.157, 0.6678], ["O", 0.6694, 0.8871, 0.7577], ["Ti", 0.3979, 0.6898, 0.827], ["N", 0.4759, 0.6586, 0.6994], ["Ti", 0.0112, 0.3337, 0.9379], ["Ti", 0.9831, 0.8112, 0.9415], ["Ti", 0.1281, 0.2005, 0.7287], ["Ti", 0.8294, 0.503, 0.666], ["O", 0.2216, 0.2421, 0.8726], ["O", 0.3214, 0.1843, 0.6483], ["O", 0.5591, 0.1793, 0.7642], ["O", 0.76, 0.4409, 0.7547], ["Ti", 0.8686, 0.2196, 0.884], ["O", 0.1559, 0.5042, 0.6849], ["O", 0.9998, 0.4871, 0.9589], ["Zn", 0.0614, 0.7932, 0.8804], ["N", 0.3452, 0.6884, 0.9543], ["Zn", 0.9893, 0.2787, 0.8184], ["Zn", 0.8329, 0.4866, 0.9291], ["Zn", 0.0119, 0.8228, 0.661], ["Ti", 0.2846, 0.4963, 0.7086], ["Ti", 0.7398, 0.2723, 0.7793], ["O", 0.4751, 0.4722, 0.9603], ["O", 0.8529, 0.6784, 0.9626], ["Ti", 0.5095, 0.8611, 0.9395], ["O", 0.8375, 0.8985, 0.798], ["N", 0.8425, 0.1603, 0.6458], ["Ti", 0.8424, 0.0044, 0.9402], ["O", 0.4262, 0.3433, 0.8033], ["O", 0.1609, 0.3519, 0.9609], ["O", 0.169, 0.8044, 0.642], ["O", 0.3149, 0.9592, 0.7483], ["O", 0.1495, 0.4422, 0.911], ["Ti", 0.3341, 0.9014, 0.8726], ["Zn", 0.834, 0.9833, 0.664], ["Ti", 0.9999, 0.3185, 0.6654], ["O", 0.1358, 0.2983, 0.6441], ["O", 0.9788, 0.4812, 0.7829], ["O", 0.6321, 0.6481, 0.7445], ["Ti", 0.2193, 0.4022, 0.8769]]}, "definitions": "The barrier for holes is the channel's valence edge less the insulator's, and that for electrons is the insulator's conduction edge less the channel's. By our own rule, the glass's valence edge passes over one filled level for every 20 anions, which in oxides usually puts it 0.2 to 0.7 eV under the highest, and with nitrogen can put it further. Its conduction edge passes over up to as many empty levels that are spread over fewer than ten atoms.", "run_times": ["r²SCAN and HSE06 on the channel's crystal (4 atoms): 11 s on 16 vCPUs (Intel Xeon).", "melt, quench and vibrations of the glass with PET-MAD, 6 runs (112 atoms): 2,513 to 3,206 s each on 4 vCPUs (AMD EPYC).", "r²SCAN relaxation of the glass in the DFT code, 6 runs (112 atoms): 380 to 791 s each on 16 vCPUs (Intel Xeon).", "levels of the glass in the DFT code, once with HSE06 and twice with dielectric-dependent PBE0, 6 runs (112 atoms): 504 to 1,305 s each on 16 vCPUs (Intel Xeon).", "melt and quench of the insulator on the channel with PET-MAD, 10 runs (296 atoms): 675 to 3,005 s each on 16 vCPUs (AMD EPYC, Intel Xeon).", "r²SCAN relaxation of the stack in the DFT code, 10 runs (386 atoms): 637 to 1,239 s each on 16 vCPUs (Intel Xeon)."]}